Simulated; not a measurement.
{"subject": "A step of wet etching: the Si–H bond of SiH₂(CH₃)–H, attacked in water by OH⁻, with 3 further water molecules", "context": "The cluster is a free molecule that stands for one site of hydrogen-rich SiC or SiCO, with no lattice to hold it. The etchant is met in TMAH, KOH and ammonia baths. Clusters and etchants are crossed systematically, so this needn't be a workable etch, and one step's rate isn't a film's etch rate.", "cluster_smiles": "C[SiH2:1][H:2]", "etchant_smiles": "[OH-:3]", "numbered_atoms": "1 is the centre, 2 leaves it, and 3 or an atom like it attacks. Protons on N, O, S and halogens are free to move, so the names are of the starting forms.", "total_charge": -1, "method": {"search": "A learned potential (OrbMol-v2), with a correction for the solvent that we fitted to DFT, searched at random for the complexes, intermediates and saddles, with protons passing directly or by way of the other molecules. It kept only paths on which the named etchant breaks the named bond, though a water may bind the centre too, and which leave the cluster's other bonds whole. So an attack by another of the molecules, on another bond or on a capping group may be faster. Most of that search ran on a quicker network that we taught to copy the potential, which then refined the lowest. All structures are closed shells, so no path by way of radicals, or of the solid's own electrons and holes, was searched.", "structures_and_vibrations": "B3LYP-D4 in PySCF, in a C-PCM continuum of water with SMD's radii (but at least 2 Å for metals), then converged the lowest candidates, followed each saddle downhill to both its ends by relaxations in short steps, and gave the vibrations, by differences of its forces. Its basis is def2-SVP on H to F, and def2-TZVP on heavier atoms without the main groups' f functions, with diffuse functions on N, chalcogens and halogens. Every structure, vibration and energy here is from DFT or beyond. ", "energies": "Final energies are single points by PySCF, in the def2-TZVPD basis with density fitting, in SMD's continuum of water at 25 °C, with SMD18's radii for Br and I and at least 2 Å for each metal. Elements past Kr have def2's scalar-relativistic core potentials, and there is no other relativity, no spin–orbit coupling and no counterpoise correction. The second continuum is C-PCM, with 1.2 times the van der Waals radii (1.32 Å for H, and at least 2.4 Å for metals) and no surface tensions. The values in a vacuum are on the same structures. There most ions with two or more negative charges don't bind their last electrons, which only the basis holds in. CCSD(T) is a composite estimate of its basis limit in a vacuum, with ωB97M-V's solvation energy added: Hartree–Fock in quadruple zeta, MP2's correlation extrapolated from triple and quadruple zeta (both by PySCF), and Psi4's DLPNO-CCSD(T) less its local MP2 in triple zeta, with its normal cut-offs, but for a tight one on pairs and looser ones on triples. The bases are jun-cc-pV(n+d)Z for H, B to F and Al to Cl, cc-pwCVnZ for the d block, and aug-cc-pwCVnZ less its highest diffuse shell for the heavier p block, with core potentials from Cu on. The d block's outer cores and the heavier p block's d shells are correlated, and other cores are frozen. On 14 small reactions of ours, the local approximation was 0.014 eV (0.6% of their mean size) from canonical CCSD(T) on average, and at most 0.04 eV (3%), and bound every complex a little too weakly.", "charges_and_bond_orders": "Charges, Wiberg's bond orders (both in intrinsic atomic orbitals) and frontier levels are ωB97M-V's in SMD. Atoms are numbered by their lines in that point's own structure, and angles are in degrees.", "free_energies": "A free energy adds to each method's energy the zero-point and thermal terms of a rigid rotor and harmonic oscillator, with Grimme's free-rotor entropy for soft modes, at 1 mol/L. Each state is the lowest arrangement that was found for it, with no symmetry number or entropy of conformers, so values are for one bond. Changes of conformer and of hydrogen bonds, the moves of protons away from an intermediate's centre or within the reactants' and products' complexes, and a metal's uptake of water are all taken to be fast.", "barriers_and_rates": "The barrier is the largest rise in free energy along the path, from the separate reactants, their complex, or any intermediate that is reached before that rise's top. B3LYP-D4, with estimated thermal terms, judges which minima off the path are so reached. But where such a minimum seemed deep enough to raise the barrier, and its way in lay within about 30 kJ/mol of that top, ωB97M-V at 25 °C settles it for all methods. Every method's barrier is along the path that is lowest by ωB97M-V, which needn't be its own lowest. Rates are Eyring's, with no tunnelling or recrossing. The continuum is that of pure water at 25 °C at every temperature, which is a rough stand-in for a hot or concentrated bath, and its own entropy is counted in the energy. Bringing molecules together costs a gas's entropy here, so a barrier from the separate reactants probably grows too fast with temperature, by roughly 15 kJ/mol in 100 K, and these rates give no reliable activation energy."}, "known_errors": "These calculations missed their check against measurements, in every method. On 31 measured rates of molecules in water, ωB97M-V's barriers are 13 kJ/mol (17%) off on average, which is over a hundredfold in rate. It orders 49 of 53 clearly different pairs of molecules' rates rightly, but its differences are about as far off as the measured ones are large. Against 19 etch rates of Si, Ge and their compounds, each taken as one site's barrier, it's 27 kJ/mol (30%) off, and orders only 16 of 21 clear pairs rightly, so it doesn't predict selectivities. Its 22 activation energies are 30 kJ/mol (51%) too low on average. No molecule tested an oxidation, fluoride's attack on Si, or any bond of Si or Ge but Si–O, and nothing tested HfO₂, ZrO₂, a low-k film or any III–V compound but AlN. For Si–Si and Si–H bonds, ωB97M-V's barriers are 4 kJ/mol (5%) off on average against five etch rates of silicon, in baths with no oxidant. Water's own path also runs in such a bath, so a barrier above water's doesn't mean that this etchant slows the step. In our own tests, three new searches in place of the one, with an earlier and less thorough way of following them up, moved 102 barriers by 4 kJ/mol (6%) on average, 13 of them by over 10, and by at most 26. Converging and vibrating the structures again in a triple-zeta basis on every atom moved 21 smaller cases' barriers by 1.2 kJ/mol (1.4%) on average, and by at most 4. The forces leave out the grid's response. Adding it, on a finer grid, moved 34 structures' free energies by 0.3 kJ/mol on average (0.4% of a typical barrier), and by at most 3.", "separate_reactants": {"about": "The zero of every level is the cluster alone at 1 mol/L, and the etchant together with its waters at 1 mol/L, each in the continuum.", "cluster": {"centre": "Si2", "centre's_charge": 0.82, "centre's_neighbours": [{"atoms": "Si2–H6", "group": "H, which leaves", "length_ang": 1.488, "bond_order": 0.95, "charge": -0.17}, {"atoms": "Si2–C1", "group": "CH₃", "length_ang": 1.869, "bond_order": 0.91, "charge": -0.89, "angle_from_the_leaving_atom": 111}, {"atoms": "Si2–H7", "group": "H", "length_ang": 1.488, "bond_order": 0.95, "charge": -0.17, "angle_from_the_leaving_atom": 108}, {"atoms": "Si2–H8", "group": "H", "length_ang": 1.488, "bond_order": 0.95, "charge": -0.17, "angle_from_the_leaving_atom": 108}], "highest_filled_eV": -11.282, "lowest_empty_eV": 1.34}, "etchant_with_its_waters": {"molecules": "OH⁻ + 3 H₂O", "highest_filled_eV": -9.85}}, "mechanism": "associative: the centre takes a new group, and the bond breaks afterwards", "lowest_path_found": [{"point": "the reactants' complex", "molecules": "SiCH₆ + OH⁻ + 3 H₂O", "free_energy_at_25_C_kJ_per_mol": {"ωB97M-V": 27.3, "PBE0-D3(BJ)": 27.0, "r²SCAN-D4": 26.1, "LC-ωPBE-D3(BJ)": 28.2, "CCSD(T)": 28.3, "ωB97M-V in C-PCM": 33.6}, "energy_without_thermal_terms_by_ωB97M-V_kJ_per_mol": -15.4, "centre": "Si2", "centre's_charge": 0.81, "centre's_neighbours": [{"atoms": "Si2–H3", "group": "H, which leaves", "length_ang": 1.489, "bond_order": 0.94, "charge": -0.16}, {"atoms": "Si2–C1", "group": "CH₃", "length_ang": 1.868, "bond_order": 0.91, "charge": -0.89, "angle_from_the_leaving_atom": 111}, {"atoms": "Si2–H11", "group": "H", "length_ang": 1.487, "bond_order": 0.95, "charge": -0.16, "angle_from_the_leaving_atom": 108}, {"atoms": "Si2–H12", "group": "H", "length_ang": 1.488, "bond_order": 0.94, "charge": -0.17, "angle_from_the_leaving_atom": 107}], "imaginary_modes_counted_as_real_per_cm": ["31i"]}, {"point": "saddle 1", "what": "Between the two ends of its descents, Si2–O4 forms.", "unstable_mode_per_cm": "132i", "that_mode_mostly_changes": ["Si2–O4"], "free_energy_at_25_C_kJ_per_mol": {"ωB97M-V": 56.2, "PBE0-D3(BJ)": 58.8, "r²SCAN-D4": 54.1, "LC-ωPBE-D3(BJ)": 62.5, "CCSD(T)": 61.3, "ωB97M-V in C-PCM": 50.8}, "energy_without_thermal_terms_by_ωB97M-V_kJ_per_mol": -3.5, "centre": "Si2", "centre's_charge": 0.82, "centre's_neighbours": [{"atoms": "Si2–H3", "group": "H, which leaves", "length_ang": 1.486, "bond_order": 0.93, "charge": -0.18}, {"atoms": "Si2–C1", "group": "CH₃", "length_ang": 1.879, "bond_order": 0.88, "charge": -0.87, "angle_from_the_leaving_atom": 119}, {"atoms": "Si2–O4", "group": "OH", "length_ang": 2.363, "bond_order": 0.17, "charge": -0.91, "hydrogen_bonds_accepted": 2, "angle_from_the_leaving_atom": 79}, {"atoms": "Si2–H11", "group": "H", "length_ang": 1.532, "bond_order": 0.84, "charge": -0.25, "angle_from_the_leaving_atom": 98}, {"atoms": "Si2–H12", "group": "H", "length_ang": 1.486, "bond_order": 0.93, "charge": -0.18, "angle_from_the_leaving_atom": 116}], "other_imaginary_modes_counted_as_real_per_cm": ["13i"]}, {"point": "intermediate 1", "what": "an adduct", "molecules": "SiCH₇O⁻ + 3 H₂O", "free_energy_at_25_C_kJ_per_mol": {"ωB97M-V": 49.7, "PBE0-D3(BJ)": 53.0, "r²SCAN-D4": 49.3, "LC-ωPBE-D3(BJ)": 56.7, "CCSD(T)": 53.2, "ωB97M-V in C-PCM": 42.8}, "energy_without_thermal_terms_by_ωB97M-V_kJ_per_mol": -15.2, "centre": "Si2", "centre's_charge": 0.86, "centre's_neighbours": [{"atoms": "Si2–H3", "group": "H, which leaves", "length_ang": 1.502, "bond_order": 0.9, "charge": -0.21}, {"atoms": "Si2–C1", "group": "CH₃", "length_ang": 1.894, "bond_order": 0.84, "charge": -0.88, "angle_from_the_leaving_atom": 121}, {"atoms": "Si2–O4", "group": "OH", "length_ang": 1.971, "bond_order": 0.33, "charge": -0.88, "hydrogen_bonds_accepted": 2, "angle_from_the_leaving_atom": 87}, {"atoms": "Si2–H11", "group": "H", "length_ang": 1.58, "bond_order": 0.78, "charge": -0.32, "angle_from_the_leaving_atom": 92}, {"atoms": "Si2–H12", "group": "H", "length_ang": 1.502, "bond_order": 0.9, "charge": -0.21, "angle_from_the_leaving_atom": 118}]}, {"point": "saddle 2", "what": "Between the two ends of its descents, Si2–H3 breaks.", "unstable_mode_per_cm": "163i", "that_mode_mostly_changes": ["Si2–H3"], "free_energy_at_25_C_kJ_per_mol": {"ωB97M-V": 63.6, "PBE0-D3(BJ)": 66.1, "r²SCAN-D4": 61.6, "LC-ωPBE-D3(BJ)": 71.6, "CCSD(T)": 72.1, "ωB97M-V in C-PCM": 61.3}, "energy_without_thermal_terms_by_ωB97M-V_kJ_per_mol": 15.0, "centre": "Si2", "centre's_charge": 1.16, "centre's_neighbours": [{"atoms": "Si2–H3", "group": "H, which leaves", "length_ang": 2.523, "bond_order": 0.16, "charge": -0.53}, {"atoms": "Si2–C1", "group": "CH₃", "length_ang": 1.869, "bond_order": 0.87, "charge": -0.9, "angle_from_the_leaving_atom": 81}, {"atoms": "Si2–O7", "group": "OH", "length_ang": 1.702, "bond_order": 0.66, "charge": -0.94, "hydrogen_bonds_accepted": 0, "angle_from_the_leaving_atom": 177}, {"atoms": "Si2–H11", "group": "H", "length_ang": 1.482, "bond_order": 0.89, "charge": -0.2, "angle_from_the_leaving_atom": 73}, {"atoms": "Si2–H12", "group": "H", "length_ang": 1.484, "bond_order": 0.89, "charge": -0.21, "angle_from_the_leaving_atom": 74}], "other_imaginary_modes_counted_as_real_per_cm": ["2i"]}, {"point": "intermediate 2", "what": "an intermediate with the bond broken and a new group on the centre", "molecules": "SiCH₆O + H⁻ + 3 H₂O", "free_energy_at_25_C_kJ_per_mol": {"ωB97M-V": 39.4, "PBE0-D3(BJ)": 37.4, "r²SCAN-D4": 31.8, "LC-ωPBE-D3(BJ)": 46.5, "CCSD(T)": 46.9, "ωB97M-V in C-PCM": 37.3}, "energy_without_thermal_terms_by_ωB97M-V_kJ_per_mol": -12.7, "centre": "Si2", "centre's_charge": 1.22, "centre's_neighbours": [{"atoms": "Si2–H3", "group": "H, which leaves", "length_ang": 3.496, "bond_order": 0, "charge": -0.53}, {"atoms": "Si2–C1", "group": "CH₃", "length_ang": 1.863, "bond_order": 0.84, "charge": -0.92, "angle_from_the_leaving_atom": 94}, {"atoms": "Si2–O5", "group": "OH", "length_ang": 1.652, "bond_order": 0.79, "charge": -0.96, "hydrogen_bonds_accepted": 0, "angle_from_the_leaving_atom": 38}, {"atoms": "Si2–H11", "group": "H", "length_ang": 1.487, "bond_order": 0.91, "charge": -0.19, "angle_from_the_leaving_atom": 143}, {"atoms": "Si2–H12", "group": "H", "length_ang": 1.494, "bond_order": 0.88, "charge": -0.22, "angle_from_the_leaving_atom": 88}]}, {"point": "saddle 3", "what": "Between the two ends of its descents, H14 moves from O5 to H3.", "unstable_mode_per_cm": "1108i", "that_mode_mostly_changes": ["H3–H14", "O5–H14"], "free_energy_at_25_C_kJ_per_mol": {"ωB97M-V": 39.4, "PBE0-D3(BJ)": 36.4, "r²SCAN-D4": 26.5, "LC-ωPBE-D3(BJ)": 46.5, "CCSD(T)": 44.8, "ωB97M-V in C-PCM": 37.5}, "energy_without_thermal_terms_by_ωB97M-V_kJ_per_mol": -2.2, "centre": "Si2", "centre's_charge": 1.21, "centre's_neighbours": [{"atoms": "Si2–H3", "group": "H, which leaves", "length_ang": 3.363, "bond_order": 0, "charge": -0.43}, {"atoms": "Si2–C1", "group": "CH₃", "length_ang": 1.867, "bond_order": 0.83, "charge": -0.92, "angle_from_the_leaving_atom": 110}, {"atoms": "Si2–O5", "group": "OH", "length_ang": 1.64, "bond_order": 0.82, "charge": -0.98, "hydrogen_bonds_accepted": 1, "angle_from_the_leaving_atom": 36}, {"atoms": "Si2–H11", "group": "H", "length_ang": 1.493, "bond_order": 0.89, "charge": -0.21, "angle_from_the_leaving_atom": 137}, {"atoms": "Si2–H12", "group": "H", "length_ang": 1.496, "bond_order": 0.88, "charge": -0.22, "angle_from_the_leaving_atom": 78}], "other_changing_bonds": [{"atoms": "H3–H14", "length_ang": 1.086, "bond_order": 0.42}, {"atoms": "O5–H14", "length_ang": 1.168, "bond_order": 0.46}]}, {"point": "the products' complex", "molecules": "SiCH₅O⁻ + H₂ + 3 H₂O", "free_energy_at_25_C_kJ_per_mol": {"ωB97M-V": -72.5, "PBE0-D3(BJ)": -63.8, "r²SCAN-D4": -76.0, "LC-ωPBE-D3(BJ)": -67.0, "CCSD(T)": -75.6, "ωB97M-V in C-PCM": -75.3}, "energy_without_thermal_terms_by_ωB97M-V_kJ_per_mol": -96.5, "centre": "Si2", "centre's_charge": 1.21, "centre's_neighbours": [{"atoms": "Si2–H3", "group": "H₂, which leaves", "length_ang": 3.949, "bond_order": 0, "charge": 0.0}, {"atoms": "Si2–C1", "group": "CH₃", "length_ang": 1.873, "bond_order": 0.82, "charge": -0.92}, {"atoms": "Si2–O7", "group": "O", "length_ang": 1.617, "bond_order": 0.9, "charge": -1.04, "hydrogen_bonds_accepted": 3}, {"atoms": "Si2–H11", "group": "H", "length_ang": 1.502, "bond_order": 0.86, "charge": -0.23}, {"atoms": "Si2–H12", "group": "H", "length_ang": 1.502, "bond_order": 0.87, "charge": -0.23}], "imaginary_modes_counted_as_real_per_cm": ["34i"]}], "barrier": {"at_25_C_kJ_per_mol": {"ωB97M-V": 63.6, "PBE0-D3(BJ)": 66.1, "r²SCAN-D4": 61.6, "LC-ωPBE-D3(BJ)": 71.6, "CCSD(T)": 72.1, "ωB97M-V in C-PCM": 61.3}, "range_over_the_methods_kJ_per_mol": 10.8, "that_range_as_percent_of_ωB97M-V's_barrier": 17, "by_ωB97M-V_it_runs": "from the separate reactants to saddle 2", "its_parts_by_ωB97M-V_kJ_per_mol": {"energy_in_a_vacuum": -5.5, "the_continuum": 20.4, "zero_point_energy": 3.7, "thermal_enthalpy": -1.8, "minus_T_times_entropy": 46.7}, "the_same_rise_by_the_structures'_B3LYP-D4_kJ_per_mol": 86.9}, "rates": [{"celsius": 25, "barrier_by_ωB97M-V_kJ_per_mol": 63.6, "log10_of_the_rate_per_second_with_1_mol_per_L_of_etchant": {"ωB97M-V": 1.6, "PBE0-D3(BJ)": 1.2, "r²SCAN-D4": 2.0, "LC-ωPBE-D3(BJ)": 0.2, "CCSD(T)": 0.2, "ωB97M-V in C-PCM": 2.1}, "log10_of_the_dilute_rate_constant_from_the_separate_reactants_by_ωB97M-V_L_per_mol_s": 1.6}, {"celsius": 80, "barrier_by_ωB97M-V_kJ_per_mol": 72.3, "log10_of_the_rate_per_second_with_1_mol_per_L_of_etchant": {"ωB97M-V": 2.2, "PBE0-D3(BJ)": 1.8, "r²SCAN-D4": 2.5, "LC-ωPBE-D3(BJ)": 1.0, "CCSD(T)": 0.9, "ωB97M-V in C-PCM": 2.5}}], "another_path": {"mechanism": "associative: the centre takes a new group, and the bond breaks afterwards", "points": ["the reactants' complex", "saddle 1", "intermediate 1", {"point": "saddle 4", "what": "Between the two ends of its descents, Si2–H3 breaks and H17 moves from O6 to H3.", "unstable_mode_per_cm": "1041i", "that_mode_mostly_changes": ["O6–H17", "H3–H17"], "free_energy_at_25_C_kJ_per_mol": {"ωB97M-V": 80.5, "PBE0-D3(BJ)": 79.4, "r²SCAN-D4": 69.3, "LC-ωPBE-D3(BJ)": 86.7, "CCSD(T)": 89.8, "ωB97M-V in C-PCM": 77.3}, "energy_without_thermal_terms_by_ωB97M-V_kJ_per_mol": 30.3, "centre": "Si2", "centre's_charge": 1.09, "centre's_neighbours": [{"atoms": "Si2–H3", "group": "H₂, which leaves", "length_ang": 2.093, "bond_order": 0.23, "charge": -0.34}, {"atoms": "Si2–C1", "group": "CH₃", "length_ang": 1.878, "bond_order": 0.85, "charge": -0.9, "angle_from_the_leaving_atom": 84}, {"atoms": "Si2–O7", "group": "OH", "length_ang": 1.737, "bond_order": 0.6, "charge": -0.92, "hydrogen_bonds_accepted": 1, "angle_from_the_leaving_atom": 171}, {"atoms": "Si2–H11", "group": "H", "length_ang": 1.486, "bond_order": 0.89, "charge": -0.19, "angle_from_the_leaving_atom": 80}, {"atoms": "Si2–H12", "group": "H", "length_ang": 1.477, "bond_order": 0.9, "charge": -0.19, "angle_from_the_leaving_atom": 77}], "other_changing_bonds": [{"atoms": "H3–H17", "length_ang": 1.008, "bond_order": 0.48}, {"atoms": "O6–H17", "length_ang": 1.254, "bond_order": 0.4}]}, "the products' complex"], "barrier_at_25_C_kJ_per_mol": {"ωB97M-V": 80.5, "PBE0-D3(BJ)": 79.4, "r²SCAN-D4": 69.3, "LC-ωPBE-D3(BJ)": 86.7, "CCSD(T)": 89.8, "ωB97M-V in C-PCM": 77.3}}, "net_reaction": {"about": "That bond's reaction with the neutral reagent, between separate molecules in the continuum with no explicit water, each at 1 mol/L but for water, which is pure. Against eight measured equilibria, ωB97M-V's net reactions are 28 kJ/mol (109%) too favourable for the four in which HF replaces a borate's OH, and 6 (47%) off on average for the rest.", "smiles": "C[SiH3] + O >> C[SiH2]O + [H][H]", "free_energy_at_25_C_kJ_per_mol": {"ωB97M-V": -65.9, "PBE0-D3(BJ)": -58.2, "r²SCAN-D4": -70.1, "LC-ωPBE-D3(BJ)": -61.5, "CCSD(T)": -64.5, "ωB97M-V in C-PCM": -73.0}, "energy_without_thermal_terms_by_ωB97M-V_kJ_per_mol": -52.8}, "starts_in_the_search": 8209, "series": ["Si–H, with H or CH₃ on the centre, in which what changes is the number of CH₃ groups on the centre", "SiH₂(CH₃)–H with each etchant"], "structures_ang": {"the separate cluster": ["C 0.059 -0.837 -0.526", "Si -0.052 0.743 0.467", "H -0.906 -1.060 -1.009", "H 0.827 -0.749 -1.311", "H 0.325 -1.686 0.125", "H -0.410 1.898 -0.400", "H 1.245 1.055 1.125", "H -1.087 0.636 1.531"], "the reactants' complex": ["C -0.589 -0.805 1.500", "Si -2.257 -0.510 0.713", "H -3.275 -0.155 1.740", "O -0.087 -0.998 -2.304", "O 0.245 2.537 -0.143", "O 3.056 -0.460 0.695", "O 1.645 0.618 -1.220", "H -0.650 -1.614 2.246", "H -0.230 0.107 2.004", "H 0.150 -1.091 0.736", "H -2.739 -1.722 -0.001", "H -2.204 0.606 -0.269", "H -0.902 -0.482 -2.385", "H 0.589 -0.354 -1.896", "H -0.678 2.267 -0.258", "H 2.510 -0.040 -0.054", "H 2.404 -0.683 1.376", "H 2.225 0.987 -1.902", "H 0.787 1.792 -0.577"], "saddle 1": ["C 1.105 -1.293 0.357", "Si 1.946 -0.081 -0.807", "H 2.466 1.197 -0.255", "O -0.048 1.175 -0.632", "O -0.707 1.544 1.819", "O -2.784 -0.272 1.270", "O -1.960 -0.346 -1.419", "H 1.081 -2.289 -0.117", "H 0.082 -1.012 0.636", "H 1.708 -1.387 1.276", "H 3.282 -0.807 -0.993", "H 1.515 -0.045 -2.229", "H 0.088 1.977 -1.156", "H 0.004 1.158 2.351", "H -0.399 1.440 0.842", "H -2.083 0.347 1.577", "H -2.572 -0.388 0.315", "H -1.551 -1.187 -1.672", "H -1.175 0.270 -1.163"], "intermediate 1": ["C 1.097 -1.293 0.331", "Si 1.820 0.047 -0.796", "H 2.487 1.263 -0.219", "O 0.128 1.048 -0.661", "O -0.689 1.542 1.799", "O -2.852 -0.186 1.277", "O -1.977 -0.365 -1.393", "H 1.117 -2.260 -0.200", "H 0.069 -1.107 0.673", "H 1.744 -1.407 1.217", "H 3.201 -0.705 -0.947", "H 1.584 0.017 -2.279", "H 0.189 1.867 -1.175", "H -0.026 1.161 2.393", "H -0.330 1.381 0.870", "H -2.127 0.408 1.577", "H -2.632 -0.336 0.331", "H -1.648 -1.243 -1.635", "H -1.153 0.168 -1.163"], "saddle 2": ["C -1.730 -1.722 0.561", "Si -0.491 -0.664 1.477", "H -0.778 0.762 -0.584", "O 0.478 -0.462 -2.279", "O 2.616 1.307 -1.822", "O 0.756 2.618 -0.168", "O -0.225 -1.574 2.891", "H -1.277 -2.172 -0.336", "H -2.078 -2.536 1.218", "H -2.603 -1.136 0.239", "H 0.849 -0.533 0.858", "H -0.996 0.648 1.951", "H 0.020 -0.289 -3.115", "H 1.959 0.625 -2.089", "H 0.097 1.849 -0.311", "H 2.093 1.860 -1.200", "H 0.954 2.598 0.781", "H -0.076 0.038 -1.577", "H 0.434 -1.217 3.505"], "intermediate 2": ["C -0.611 1.312 -1.484", "Si -0.192 -0.404 -2.074", "H -0.309 -1.805 1.127", "O 1.140 1.459 2.174", "O -0.923 -1.597 -1.195", "O 2.058 -1.003 1.159", "O -1.419 0.278 1.969", "H -0.156 2.064 -2.151", "H -0.228 1.479 -0.465", "H -1.702 1.472 -1.475", "H -0.642 -0.597 -3.478", "H 1.292 -0.577 -2.042", "H 1.595 0.668 1.810", "H 0.197 1.183 2.150", "H -0.662 -1.684 -0.205", "H 2.339 -0.964 0.231", "H 1.114 -1.357 1.123", "H -1.006 -0.573 1.621", "H -1.887 0.646 1.204"], "saddle 3": ["C -0.434 0.687 -2.314", "Si -1.537 0.951 -0.832", "H -0.384 -0.835 1.773", "O -0.333 -2.668 -0.028", "O -0.704 1.048 0.578", "O 2.164 -0.847 2.043", "O 2.000 1.568 0.535", "H -1.035 0.637 -3.238", "H 0.291 1.511 -2.420", "H 0.128 -0.257 -2.217", "H -2.318 2.209 -1.025", "H -2.526 -0.169 -0.763", "H -0.369 -1.964 0.670", "H -0.547 0.066 1.190", "H -1.188 -2.598 -0.479", "H 1.172 -0.872 1.986", "H 2.352 -0.729 2.986", "H 1.017 1.481 0.490", "H 2.250 0.782 1.063"], "the products' complex": ["C -0.419 -2.158 -0.990", "Si -1.280 -0.664 -0.259", "H 1.682 -1.692 2.143", "O 2.254 0.399 -0.615", "O -0.798 2.737 -1.678", "O 0.050 1.814 2.179", "O -0.335 0.644 -0.152", "H -1.113 -3.014 -1.049", "H -0.053 -1.943 -2.008", "H 0.444 -2.458 -0.373", "H -1.812 -1.062 1.088", "H -2.496 -0.387 -1.095", "H 2.579 -0.196 0.076", "H 1.267 0.470 -0.438", "H -1.595 3.158 -1.324", "H -0.099 1.360 1.293", "H 0.989 2.050 2.176", "H 1.383 -0.992 2.113", "H -0.648 1.935 -1.088"], "saddle 4": ["C 0.422 1.242 1.035", "Si 1.438 0.327 -0.253", "H 1.540 -1.161 1.217", "O -1.463 0.926 -2.222", "O -2.143 -1.139 -0.442", "O -0.535 -2.023 1.474", "O 1.299 1.366 -1.637", "H -0.613 0.866 1.043", "H 0.833 1.127 2.048", "H 0.386 2.315 0.787", "H 2.902 0.304 0.005", "H 0.907 -0.860 -0.953", "H -1.663 0.211 -1.574", "H -1.527 -1.479 0.281", "H -2.969 -0.924 0.015", "H -0.407 -2.981 1.412", "H 0.621 -1.559 1.335", "H -0.515 1.136 -2.084", "H 1.489 2.305 -1.486"]}, "run_times": ["search by a learned potential (OrbMol-v2) plus a model of solvation, 2 runs (11 to 19 atoms): 298 to 1,212 s each on 16 vCPUs (AMD EPYC).", "convergence of saddles, with the descents to their ends, by B3LYP-D4 in C-PCM water, in PySCF, 4 runs (19 atoms): 320 to 558 s each on 4 vCPUs (AMD EPYC, Intel Xeon).", "relaxation of the lowest candidates by B3LYP-D4 in C-PCM water, in PySCF, 9 runs (2 to 19 atoms): 12 to 321 s each on 4 vCPUs (AMD EPYC, Intel Xeon).", "vibrations by B3LYP-D4 in C-PCM water, in PySCF, 8 runs (19 atoms): 169 to 255 s each on 16 vCPUs (AMD EPYC, Intel Xeon).", "search by a learned potential (OrbMol-v2) plus a model of solvation, 4 runs (2 to 9 atoms): 10 to 27 s each on 4 vCPUs (AMD EPYC, Intel Xeon).", "vibrations by B3LYP-D4 in C-PCM water, in PySCF, 5 runs (2 to 11 atoms): 4 to 101 s each on 4 vCPUs (AMD EPYC, Intel Xeon).", "def2-TZVPD single points in PySCF, in four functionals in SMD water, and in ωB97M-V also in C-PCM and a vacuum, 13 runs (2 to 19 atoms): 5 to 368 s each on 4 vCPUs (AMD EPYC, Intel Xeon)."]}